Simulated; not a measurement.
{"fragment": "cyclo[CH(SiI)CHCHCHCH]", "formula": "SiC5H5I", "face": "CoSi₂(111)", "about": "Part of a network of reactions for the thermal atomic layer deposition of CoSi2 on itself. The slab was cut from the crystal at rev-vdW-DF2's lattice (a = 5.349 Å), and is 10.7 Å thick, with its lowest 50% of atoms held and Si outermost. In rev-vdW-DF2 it had the lowest surface energy of 18 endings of 9 low-index faces that aren't polar, each in its smallest cell, at chemical potentials midway between those of the film's equilibria with its two neighbouring solids. In rev-vdW-DF2's tests of this slab with Cl, CO and an adatom, a finer k-mesh than the energies' moved an energy of adsorption by up to 0.02 eV (1.6%), a wider cell (where the site was the same) by 0.01 eV (1.2%), and more held layers by 0.09 eV (7.5%), where the percentages are of those energies' mean size.", "method": "Plane-wave PAW DFT. rev-vdW-DF2 made the structures and vibrations, from starts that learned potentials proposed, and r²SCAN+rVV10, optB88-vdW and RPBE are single points on those structures. optB88-vdW is close kin to rev-vdW-DF2, so their agreement shows little, and RPBE has no dispersion, so it binds large fragments too weakly. A star marks what is adsorbed. Each fragment is alone in its cell on a clean face, where a film that grows is crowded and rough. Energies are electronic, with no zero-point energy unless they say so. The slab is Co36Si72, with its lowest 54 atoms held, in a cell of 1.12 nm² by 27.5 Å, with a dipole correction. Its k-mesh is 2×2 shifted for structures and 3×3 shifted for energies, which are extrapolated from a Gaussian smearing of 0.2 eV. Each energy had a search for lower electronic states. rev-vdW-DF2's also tested for a magnet, and the other methods have spin only where it found one. Free molecules and solids were relaxed in rev-vdW-DF2 too, in cells and meshes of their own, and each method has one cutoff for them and the slab. Atoms count as bonded within 1.22 times the sum of their covalent radii plus 0.1 Å, and hollows of different stacking aren't told apart. Wavenumbers are with the slab held still, so by the reduced mass the stretch of a bond to one of its atoms is too low, by up to about half where that atom is much the lighter.", "search": "The learned potential PET-MAD relaxed 112 starts, which were made by docking it at random sites. It then tried 96 changes to the lowest. Another learned potential relaxed 144 more starts. DFT relaxed 5 of the proposed structures.", "known_errors": ["Against 9 binding energies of H, O and small molecules on Ru, Rh and Ir, derived from measurements, the mean absolute error was 0.33 eV (29% of the mean size) in rev-vdW-DF2, 0.49 (43%) in r²SCAN+rVV10, 0.33 (29%) in optB88-vdW and 0.29 (25%) in RPBE. In rev-vdW-DF2, all of them were too strong. RPBE's error is mostly that of NH₃ and two alkanes, which it binds too weakly or not at all. In rev-vdW-DF2, 7 differences between them of over 0.2 eV (0.61 on average) were 25% off, and 100% had the right sign. So rev-vdW-DF2 missed our pass mark (0.2 eV and 25%, with differences under 50% off and 85% right in sign). Trends between faces are barely tested. No measured case had a halogen, a precursor or a large ligand, or was on Mo or a compound.", "A random 75 early fragments were searched again, about three times as hard and from another seed. In rev-vdW-DF2 that found a state over 0.1 eV lower (3% of a mean formation energy) in 6 of them, by at most 0.8 eV. The larger ones among them had had about 50 to 65 starts on PET-MAD, where later ones have 112."], "first_starts_that_became_something_else_on_PET-MAD": {"[I][Si]1[CH]2[CH][CH][CH][CH]21*": 16, "cyclo[CH(Si)CHCHCHCH]* + I*": 13, "[I][Si]12[CH]3[CH][CH][CH]1[CH]32*": 2, "cyclo[CCHCH(SiI)CHCH]* + H*": 2, "others": 3}, "formation_energy_eV": {"reaction": "HI(g) + SiH4(g) + 5 CH4(g) → cyclo[CH(SiI)CHCHCHCH]* + 10 H2(g)", "rev-vdW-DF2": 3.88, "r²SCAN+rVV10": 4.4, "optB88-vdW": 3.92, "RPBE": 6.03, "range": "2.15 eV, 47% of their mean size (0.52 eV without RPBE)", "signs": "agree"}, "in_rev-vdW-DF2": {"bonded": "Si to 1 Co and 2 Si; C to 1 Si (×2)", "bonds_to_the_slab_Å": {"Si2–Co(s)": [2.25], "Si2–Si(s)": [2.29, 2.83], "C5–Si(s)": [2.02], "C11–Si(s)": [2.03]}, "own_bonds_Å": {"I1–Si2": 2.5, "Si2–C3": 1.91, "C3–C5": 1.56, "C5–C7": 1.49, "C7–C9": 1.36, "C3–C11": 1.54, "C9–C11": 1.49}, "bader_charge_e": -0.86, "bader_charges_e": {"I1": -0.5, "Si2": 1.17, "C3": -0.63, "C5": -0.49, "C7": -0.05, "C9": -0.07, "C11": -0.5}, "work_function_eV": {"clean": 5.15, "with_it": 4.7}, "d_band_centre_of_the_bonded_atoms_when_clean_eV": -1.26, "largest_move_of_a_slab_atom_Å": 0.26, "wavenumbers_cm-1": "24 39 84 112 156 203 222 269 331 343 399 442 582 639 725 751 782 888 896 911 941 994 1014 1031 1080 1101 1151 1211 1226 1300 1506 2893 2960 2960 3082 3102", "poses_and_their_eV_above_it_on_the_structures_mesh": [["Si to 1 Co and 2 Si; C to 1 Si (×2)", 0.0], ["Si to 1 Co and 2 Si; C to 1 Si (×2)", 0.05], ["Si to 1 Co and 2 Si; C to 1 Si (×2); C to 1 Co (×2)", 0.07], ["Si to 1 Co and 2 Si; C to 1 Co; C to 1 Si", 0.17]], "structure_Å": "I1 0.00 0.00 3.43; Si2 1.17 1.15 1.55; C3 1.96 2.71 2.32; H4 1.98 2.52 3.41; C5 3.33 3.37 2.00; H6 4.17 2.91 2.55; C7 3.06 4.79 2.36; H8 3.86 5.53 2.51; C9 1.73 5.06 2.35; H10 1.29 6.04 2.55; C11 0.94 3.84 2.05; H12 0.01 3.75 2.64; Co(s) 0.31 1.22 -0.52; Si(s) 2.33 -0.09 0.02; Si(s) 0.34 3.47 0.15; Si(s) 3.99 3.29 0.08"}, "run_times": ["a search for a fragment's poses with the learned potential PET-MAD (120 atoms): 1,414 s on 16 vCPUs (AMD EPYC).", "relaxations with a learned potential, and not DFT (120 atoms): 26 s on one shared H100.", "rev-vdW-DF2 relaxation of a slab, 6 runs (108 to 120 atoms): 32 to 218 s each on 16 vCPUs (AMD EPYC, Intel Xeon).", "rev-vdW-DF2 single point on a slab, with a search for lower electronic states, 3 runs (108 to 120 atoms): 19 to 397 s each on 16 vCPUs (AMD EPYC).", "r²SCAN+rVV10 single point on a slab, with a search for lower electronic states, 2 runs (108 to 120 atoms): 115 to 302 s each on 16 vCPUs (AMD EPYC).", "optB88-vdW single point on a slab, with a search for lower electronic states, 2 runs (108 to 120 atoms): 45 to 82 s each on 16 vCPUs (AMD EPYC).", "RPBE single point on a slab, with a search for lower electronic states, 2 runs (108 to 120 atoms): 34 to 83 s each on 16 vCPUs (AMD EPYC).", "rev-vdW-DF2 force constants of an adsorbate by finite differences in the DFT code, 2 runs (120 atoms): 556 to 902 s each on 16 vCPUs (AMD EPYC)."]}